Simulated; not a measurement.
{"formula": "Zn2OSe", "space_group": "I-42d", "property": "piezoelectric response", "method": {"name": "r²SCAN, from the Berry phases and stresses of strained cells, the Born charges and the vibrations at Γ, at 0 K", "program": "dft", "known_error": "In our tests of r²SCAN on three crystals like wurtzite, d₃₃ was 2 to 20% from the measured one, and a soft crystal's coefficients, or those whose electrons' and atoms' parts largely cancel, can be much further off."}, "notes": ["The coefficients are the independent ones of one domain, in Voigt's notation, with x along a and y in the plane of a and b. e is for a held strain, and d for a free crystal. Both change sign in the inverted crystal.", "The remaining notes are on the crystal's structure and ground state.", "The gap of an oxide of Zn, Cd, In or tetravalent Sn in r²SCAN is often half the real one."], "values": {"largest_longitudinal_e_C_per_m2": 0.37, "largest_longitudinal_d_pC_per_N": 3.5, "largest_shear_d_pC_per_N": 6.3, "size_of_hydrostatic_d_pC_per_N": 0.0, "largest_longitudinal_g_mV_m_per_N": 35.0, "largest_thickness_coupling_k2_percent": 0.8, "largest_shear_thickness_coupling_k2_percent": 2.0, "largest_clamped_film_e31f_C_per_m2": 0.34, "largest_harvesting_figure_GPa": 1.2, "e_C_per_m2": {"e14": -0.34, "e36": -0.28}, "d_pC_per_N": {"d14": -6.0, "d36": -6.3}, "elastic_constants_GPa": {"C11": 122, "C12": 83.1, "C13": 86.8, "C33": 131, "C44": 57.1, "C66": 43.9}}, "structure": {"cell": {"a": 5.092, "c": 10.129}, "sites": [["Zn", "8d", 0.176, 0.25, 0.125], ["O", "4a", 0, 0, 0], ["Se", "4b", 0, 0, 0.5]], "relaxed_in": "r²SCAN", "starting_structure": "a calculated one from the Alexandria database"}, "ground_state": {"method": "r²SCAN", "program": "dft", "energy_above_hull_meV_per_atom": 102, "magnetic_order": "none"}, "notes_on_the_results": {"notes": ["The longitudinal e is largest in size along (x, y, z) = (0.58, 0.58, 0.58), at −0.37 C/m². Of that, +0.76 comes from the electrons with the atoms held, and −1.13 from the atoms' shifts.", "A plate's most nearly longitudinal thickness vibration has a coupling k² of up to 0.8%, with the plate's normal along (x, y, z) = (0.59, 0.59, 0.55). Along it, the static permittivity with the cell held is 11.1, and the stiffness against stretching is 168 GPa. A shear thickness vibration's k² is up to 2.0%, with the normal along the lattice's [110]. Its motion is along (x, y, z) = (0.00, 0.00, 1.00), with an e of 0.34 C/m² in size and a stiffness at zero field of 57.1 GPa. The static permittivity along that normal is 11.3.", "In a film that its substrate holds in the plane, the transverse coefficient e₃₁,f, which is the charge on its faces for a stretch in the plane, is up to 0.34 C/m² in size, with the film's normal along a. With that normal, e₃₁,f is −0.34 C/m² for a stretch along (x, y, z) = (0.00, 0.71, 0.71), against +0.34 for one across that. Of the −0.34, +0.66 comes from the electrons with the atoms held, and −1.00 from the atoms' shifts, to which the vibration at 205 cm⁻¹ (56% Se and 43% Zn, by kinetic energy) gives −0.68. The harvesting figure e₃₁,f²/ε is up to 1.2 GPa, with the normal along a, where the film's relative permittivity is 11.3.", "In size, the largest longitudinal d is 3.5 pC/N, along (x, y, z) = (0.58, 0.58, 0.58). The largest voltage coefficient g of a plate with electrodes on its faces, which is d over the free crystal's permittivity, both along its normal, is 35.0 mV m/N, along (x, y, z) = (0.57, 0.57, 0.58). The largest shear coefficient of any cut is 6.3 pC/N in size, with the field along c, and the shear in the plane normal to the field. The crystal isn't polar, so an equal pressure on all sides gives no polarisation."]}, "run_times": {"this_property": ["r²SCAN DFPT Γ-point phonons, permittivity and Born charges with their ground state (8 atoms, 200 k-points, 10×10×10 k-mesh for the density and further k-points of its own for the field's response): 52 s on 16 vCPUs (AMD EPYC).", "r²SCAN single point with Berry-phase polarisation, 5 runs (8 atoms, 7×7×7 k-mesh): 13 to 23 s each on 4 vCPUs (AMD EPYC), summing to 97 s.", "Together these used 20 vCPU-minutes."]}}